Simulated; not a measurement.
{"formula": "MgGe2Se3", "space_group": "Immm", "property": "Bader charges", "method": {"name": "r²SCAN, with Bader's analysis of the density", "program": "our DFT code", "known_error": "In our tests on over 100 crystals, our DFT code's and VASP's mean charges of an element differed by 0.01 e in the median, and by about 0.3 e at most, in perchlorates, where our DFT code's match a calculation with all the electrons."}, "notes": ["A Bader charge is not an oxidation state: in a salt it's usually smaller, and in an alloy it also counts how the atoms share the space.", "Our own script averages the atoms' charges, and gives any maximum of the density on a bond between two like atoms of a non-metal or metalloid to those atoms."], "values": {"mean_charges_e": {"Mg": 1.67, "Ge": 0.75, "Se": -1.06}, "mean_basin_volumes_Å3": {"Mg": 6.4, "Ge": 17.8, "Se": 29.7}}, "structure": {"cell": {"a": 3.962, "b": 5.588, "c": 11.849}, "sites": [["Mg", "2a", 0, 0, 0], ["Ge", "4i", 0, 0, 0.335], ["Se", "2d", 0.5, 0, 0.5], ["Se", "4j", 0.5, 0, 0.1613]], "relaxed_in": "r²SCAN", "starting_structure": "a calculated one from the Alexandria database"}, "ground_state": {"method": "r²SCAN", "program": "our DFT code", "energy_above_hull_meV_per_atom": 106, "magnetic_order": "none"}, "notes_on_the_results": {"notes": ["The remaining notes are on the crystal's structure and ground state.", "At its size, the gap in r²SCAN is typically 20 to 40% too narrow, by our tests, and can be under half the real one."]}, "run_times": {"this_property": ["Our DFT code, r²SCAN single point with Bader charges (6 atoms, 320 k-points): 14 s on 4 vCPUs (AMD EPYC)."]}}